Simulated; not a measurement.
{"formula": "RaNiF4", "space_group": "Cmc2_1", "property": "altermagnetism and spin splitting", "method": {"name": "r²SCAN+U (U = 2.4 eV on Ni)", "program": "dft", "known_error": "Its classing of a given order agreed with a second analysis for all 137 antiferromagnets in our tests, so it is as sure as the calculated order and structure."}, "notes": ["The values leave out spin–orbit coupling.", "The remaining notes are on the crystal's structure and ground state.", "Nearly all the compounds of Ra from which the hull is built are copies of like elements' compounds, so a missing competing phase is likelier than usual.", "In our tests on five chlorides and bromides, the gap in r²SCAN with a U was up to 1.5 eV too narrow. We have tested no fluoride, whose gap may be several eV too narrow.", "r²SCAN+U can choose the wrong magnetic order, or give one to a crystal that really has none."], "caution": "The crystal's structure or ground state is in some doubt; see the notes after the results.", "structure": {"cell": {"a": 4.239, "b": 14.395, "c": 5.881}, "sites": [["Ra", "4a", 0, 0.1381, 0], ["Ni", "4a", 0, 0.4077, 0.012], ["F", "4a", 0, 0.0827, 0.5117], ["F", "4a", 0, 0.3077, 0.2362], ["F", "4a", 0, 0.3179, 0.7648], ["F", "4a", 0, 0.491, 0.2838]], "relaxed_in": "r²SCAN+U (U = 2.4 eV on Ni)", "starting_structure": "a guess, made by putting other elements into another crystal's structure, with its cell estimated from like compounds, by learned potentials and a fit to DFT's volumes"}, "values": {"is_altermagnet": false, "largest_spin_moment_within_a_sphere_μB": 1.72, "best_other_order_less_best_altermagnet_meV_per_magnetic_atom": -16}, "ground_state": {"method": "r²SCAN+U", "program": "dft", "energy_above_hull_meV_per_atom": 4, "magnetic_order": "antiferromagnetic"}, "notes_on_the_results": {"notes": ["In the calculated order, spins are opposed in all of the Ni–Ni pairs at 3.96 Å and in all at 4.24 Å. The real crystal's pattern can be another.", "It isn't an altermagnet, since a translation takes one spin's atoms to the other's, which makes the two spins' bands the same at every k-point. Of the orders that were searched, the best altermagnet lies 16 meV per Ni higher. That compares the best order of each sort on the structure and k-points of the search's rougher runs, and so leaves out what each gains by relaxing.", "The remaining notes are on the crystal's structure and ground state.", "The crystal's relaxation moved far from the starting structure."]}}